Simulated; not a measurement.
{"series": "Core levels after adsorption of the compounds M(NMe2)4 on α-cristobalite SiO₂(101) with 4.9 single silanols per nm²", "what_changes": "the central atom M", "about": "These values are gathered from the members' own records, and the series may have further members that aren't given here. A pair of members is compared in the methods that have both. The methods disagree on it if two put it in opposite orders, each by more than any stated margin, and it's otherwise too close to tell if one is within that margin. Signs are counted likewise. A percentage is null where the mean size is within the margin. Agreement between methods doesn't show that they're right.", "quantities": [{"quantity": "shift of the named atom's line from the free molecule's, in eV", "methods_and_checks": ["Plane-wave PAW DFT in VASP 6.6.1, as the difference of total energies with and without a core hole, corrected on a surface for the hole's periodic images. Each functional takes the same structure, which r²SCAN+rVV10 in our DFT code relaxed, mostly from a learned potential's proposal. Each element's binding energies are tied to one measured line, so the functionals' agreement on their size shows little, and it's their changes between members that test them. The runs have a frozen core, and on our test molecules r²SCAN's 2p shifts of Al, Si, P and S were on average 6 to 7% larger than all-electron PySCF's, by up to 0.6 eV, and some metals' were off by as large a share or more. A small shift whose initial- and final-state parts nearly cancel can be off by a larger one. A member with unlike atoms of an element gives the sort that its note names. Unless the quantity names an element, that atom can be of another element from one member to the next, as the one that binds comes first. Outside metals each face has its own zero, its vacuum level, so a change of binding energy between faces includes that of their potentials, and spectra wouldn't show it as it stands. Members can differ in their site and coverage, and their own records have the known errors."], "members": [{"member": "Zr(NMe2)4", "note": "3d5/2 of Zr in Zr(NMe2)4 (which has no bond to the surface), bonded to 4 N; counted from free Zr(NMe2)4's Zr bonded to 4 N; its sort is unchecked against measurements", "r²SCAN": 0.8, "HSE06": 0.82, "PBEsol": 0.78}, {"member": "Mo(NMe2)4", "note": "3d5/2 of Mo in Mo(NMe2)4 (which has no bond to the surface), bonded to 4 N; counted from free Mo(NMe2)4's Mo bonded to 4 N; its sort is unchecked against measurements", "r²SCAN": 0.22, "HSE06": 0.22, "PBEsol": 0.19}, {"member": "Sn(NMe2)4", "note": "3d5/2 of Sn in Sn(NMe2)4 (which has no bond to the surface), bonded to 4 N; counted from free Sn(NMe2)4's Sn bonded to 4 N; its sort is unchecked against measurements", "r²SCAN": 1.28, "HSE06": 1.28, "PBEsol": 1.24}], "agreement": {"margin": 0.1, "all methods": {"on_each_member's_sign": {"agree": 3, "disagree": 0}, "on_each_pair's_order": {"agree": 3, "disagree": 0}}, "HSE06 against r²SCAN": {"on_each_member's_sign": {"agree": 3, "disagree": 0}, "on_each_pair's_order": {"agree": 3, "disagree": 0}, "mean_difference": 0.00667, "mean_absolute_difference_as_percent_of_the_mean_size": 0.9, "mean_absolute_difference_in_changes_between_members_as_percent_of_their_mean_size": 1.9}, "PBEsol against r²SCAN": {"on_each_member's_sign": {"agree": 3, "disagree": 0}, "on_each_pair's_order": {"agree": 3, "disagree": 0}, "mean_difference": -0.03, "mean_absolute_difference_as_percent_of_the_mean_size": 3.9, "mean_absolute_difference_in_changes_between_members_as_percent_of_their_mean_size": 1.9}}}, {"quantity": "N 1s binding energy from the clean face's vacuum level, in eV", "methods_and_checks": ["Plane-wave PAW DFT in VASP 6.6.1, as the difference of total energies with and without a core hole, corrected on a surface for the hole's periodic images. Each functional takes the same structure, which r²SCAN+rVV10 in our DFT code relaxed, mostly from a learned potential's proposal. Each element's binding energies are tied to one measured line, so the functionals' agreement on their size shows little, and it's their changes between members that test them. The runs have a frozen core, and on our test molecules r²SCAN's 2p shifts of Al, Si, P and S were on average 6 to 7% larger than all-electron PySCF's, by up to 0.6 eV, and some metals' were off by as large a share or more. A small shift whose initial- and final-state parts nearly cancel can be off by a larger one. A member with unlike atoms of an element gives the sort that its note names. Unless the quantity names an element, that atom can be of another element from one member to the next, as the one that binds comes first. Outside metals each face has its own zero, its vacuum level, so a change of binding energy between faces includes that of their potentials, and spectra wouldn't show it as it stands. Members can differ in their site and coverage, and their own records have the known errors."], "members": [{"member": "Zr(NMe2)4", "note": "1s of N in Zr(NMe2)4 (which has no bond to the surface), bonded to 2 C and Zr; its sort is unchecked against measurements", "r²SCAN": 403.52, "HSE06": 403.57, "PBEsol": 403.67}, {"member": "Mo(NMe2)4", "note": "1s of N in Mo(NMe2)4 (which has no bond to the surface), bonded to 2 C and Mo; its sort is unchecked against measurements", "r²SCAN": 403.15, "HSE06": 403.18, "PBEsol": 403.31}, {"member": "Sn(NMe2)4", "note": "1s of N in Sn(NMe2)4 (which has no bond to the surface), bonded to 2 C and Sn; the mean of 1 at 404.26 and 3 at 404.56 in r²SCAN; its sort is unchecked against measurements", "r²SCAN": 404.49, "HSE06": 404.57, "PBEsol": 404.62}], "agreement": {"margin": 0.1, "all methods": {"on_each_member's_sign": {"agree": 3, "disagree": 0}, "on_each_pair's_order": {"agree": 3, "disagree": 0}}, "HSE06 against r²SCAN": {"on_each_member's_sign": {"agree": 3, "disagree": 0}, "on_each_pair's_order": {"agree": 3, "disagree": 0}, "mean_difference": 0.0533, "mean_absolute_difference_as_percent_of_the_mean_size": 0.0, "mean_absolute_difference_in_changes_between_members_as_percent_of_their_mean_size": 3.7}, "PBEsol against r²SCAN": {"on_each_member's_sign": {"agree": 3, "disagree": 0}, "on_each_pair's_order": {"agree": 3, "disagree": 0}, "mean_difference": 0.147, "mean_absolute_difference_as_percent_of_the_mean_size": 0.0, "mean_absolute_difference_in_changes_between_members_as_percent_of_their_mean_size": 2.2}}}, {"quantity": "C 1s binding energy from the clean face's vacuum level, in eV", "methods_and_checks": ["Plane-wave PAW DFT in VASP 6.6.1, as the difference of total energies with and without a core hole, corrected on a surface for the hole's periodic images. Each functional takes the same structure, which r²SCAN+rVV10 in our DFT code relaxed, mostly from a learned potential's proposal. Each element's binding energies are tied to one measured line, so the functionals' agreement on their size shows little, and it's their changes between members that test them. The runs have a frozen core, and on our test molecules r²SCAN's 2p shifts of Al, Si, P and S were on average 6 to 7% larger than all-electron PySCF's, by up to 0.6 eV, and some metals' were off by as large a share or more. A small shift whose initial- and final-state parts nearly cancel can be off by a larger one. A member with unlike atoms of an element gives the sort that its note names. Unless the quantity names an element, that atom can be of another element from one member to the next, as the one that binds comes first. Outside metals each face has its own zero, its vacuum level, so a change of binding energy between faces includes that of their potentials, and spectra wouldn't show it as it stands. Members can differ in their site and coverage, and their own records have the known errors."], "members": [{"member": "Zr(NMe2)4", "note": "1s of C in Zr(NMe2)4 (which has no bond to the surface), bonded to 3 H and N; its sort is unchecked against measurements", "r²SCAN": 291.28, "HSE06": 291.32, "PBEsol": 291.21}, {"member": "Mo(NMe2)4", "note": "1s of C in Mo(NMe2)4 (which has no bond to the surface), bonded to 3 H and N; its sort is unchecked against measurements", "r²SCAN": 290.66, "HSE06": 290.72, "PBEsol": 290.6}, {"member": "Sn(NMe2)4", "note": "1s of C in Sn(NMe2)4 (which has no bond to the surface), bonded to 3 H and N; its sort is unchecked against measurements", "r²SCAN": 291.69, "HSE06": 291.71, "PBEsol": 291.64}], "agreement": {"margin": 0.1, "all methods": {"on_each_member's_sign": {"agree": 3, "disagree": 0}, "on_each_pair's_order": {"agree": 3, "disagree": 0}}, "HSE06 against r²SCAN": {"on_each_member's_sign": {"agree": 3, "disagree": 0}, "on_each_pair's_order": {"agree": 3, "disagree": 0}, "mean_difference": 0.04, "mean_absolute_difference_as_percent_of_the_mean_size": 0.0, "mean_absolute_difference_in_changes_between_members_as_percent_of_their_mean_size": 3.9}, "PBEsol against r²SCAN": {"on_each_member's_sign": {"agree": 3, "disagree": 0}, "on_each_pair's_order": {"agree": 3, "disagree": 0}, "mean_difference": -0.06, "mean_absolute_difference_as_percent_of_the_mean_size": 0.0, "mean_absolute_difference_in_changes_between_members_as_percent_of_their_mean_size": 1.9}}}]}